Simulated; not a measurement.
{"step": "HCOOH* → HCOO* + H*", "covered_by": "(MeCp)*, 3 in the cell, or 1.7 a nm²", "abbreviations": {"MeCp": "methylcyclopentadienyl, C6H7"}, "face": "Rh(211)", "about": "Part of a network of reactions for the thermal atomic layer deposition of Rh on itself. The slab was cut from the crystal at rev-vdW-DF2's lattice (a = 3.811 Å), and is 8.4 Å thick, with its lowest 50% of atoms held. It has (111) terraces three atoms wide, between (100) steps. In rev-vdW-DF2's tests of this slab with Cl, CO and an adatom, a finer k-mesh than the energies' moved an energy of adsorption by up to 0.02 eV (1.3%), a wider cell (where the site was the same) by 0.006 eV (0.4%), and more held layers by 0.03 eV (1.7%), where the percentages are of those energies' mean size. The clean slab has no moment in rev-vdW-DF2, but r²SCAN+rVV10 has a magnetic state that is 2 meV an atom lower, which isn't used.", "method": "Plane-wave PAW DFT in our DFT code. rev-vdW-DF2 made the structures and vibrations, from starts that learned potentials proposed, and r²SCAN+rVV10, optB88-vdW and RPBE are single points on those structures. optB88-vdW is close kin to rev-vdW-DF2, so their agreement shows little. RPBE has no dispersion, so it binds large fragments too weakly, to the slab and to each other. A star marks what is adsorbed. Energies are electronic, with no zero-point energy unless they say so. PET-MAD ran with D3 dispersion. The slab is Rh120, with its lowest 60 atoms held, in a cell of 1.78 nm² by 25 Å, with a dipole correction. Its k-mesh is 2×2 shifted for structures and 2×2 shifted for energies, which are extrapolated from a Gaussian smearing of 0.2 eV. Each energy had a search for lower electronic states. rev-vdW-DF2's also tested for a magnet, and the other methods have spin only where it found one. In a bond or a structure the slab's atoms are marked (s) and the layer's (l), and z is from the slab's highest atom under the layer alone. Atoms count as bonded within 1.22 times the sum of their covalent radii plus 0.1 Å, and hollows of different stacking aren't told apart. Wavenumbers are with the slab held still, so by the reduced mass the stretch of a bond to one of its atoms is too low, by up to about half where that atom is much the lighter. The layer is held still too, so the stretch of a heavy atom's bond to one of its light atoms can be several times too low. The layer's copies are spectators, and whatever the equation names is added to them. Every structure has that same count, which stay whole on the slab but are arranged anew, and its energy is taken against the layer alone, as its own search arranged it, which needn't be the lowest way. What is added can squeeze the spectators into the rest of a small cell, which can cost more than on a wide face at this coverage. Only a metal atom that is added, bare or in a complex, may bond to spectators, and not if one of its ligands is their like. Any other bond to one counts as another species, and so as another step. Whether such a layer would form, or last at a process's temperature, isn't tested here. Each reactant and product is at its lowest found, in a cell of its own with the whole layer.", "the_layer_alone_in_rev-vdW-DF2": {"copies_by_their_bonds": {"C to 1 Rh (×5)": 3}}, "search": "The learned potential PET-MAD began 18 scans and 40 guesses with the bonds half made, tried tops in 64 further arrangements of the spectators, and refined the lowest. DFT tried 3 of its lowest paths, and a lower one may exist. Moves between sites, of the spectators too, are taken to be faster than the step.", "known_errors": ["Against 15 barriers of small molecules on Ru, Rh, Ir and NiAl, derived from measurements (three are those of functionals that match molecular beams, one of them RPBE), the mean absolute error was 0.41 eV (46% of the mean size) in rev-vdW-DF2, 0.50 (55%) in r²SCAN+rVV10, 0.35 (39%) in optB88-vdW and 0.16 (18%) in RPBE. On average rev-vdW-DF2 put the 7 from the gas 0.56 eV (77%) too low, the 5 splittings on the surface 0.29 eV (31%) too low and the 3 recombinations 0.28 eV (22%) too high. In rev-vdW-DF2, 29 differences between them of over 0.2 eV (0.87 on average) were 58% off, and 86% had the right sign. So rev-vdW-DF2 missed our pass mark (0.2 eV and 25%, with differences under 50% off and 85% right in sign). RPBE met it. Trends between faces are barely tested. No measured case had a halogen, a precursor or a large ligand, or was on Mo or a silicide.", "That check is of clean faces. Among spectators only two values were checked, water's binding among O on Ru and CO's barrier to burning among O on Rh (with 0.44 of a layer, against the measured 0.5), and the mean absolute error was 0.18 eV (20% of the mean size) in rev-vdW-DF2, 0.33 (37%) in r²SCAN+rVV10, 0.18 (21%) in optB88-vdW and 0.27 (30%) in RPBE. These are too few for a pass.", "A lower arrangement may exist. A fragment that is no step's reactant has seldom had such a start.", "Of 161 random states and tops on covered faces, a search twice as long from another seed found one lower by over 0.1 eV for 29 (18%), by 1.12 eV at most, and only a higher one for 25. It found one for 1 of the 2 that had none.", "In 14 random cases with no spin in the narrower cells, VASP's r²SCAN+rVV10 gave the saddles' heights over their two ends within 0.008 eV of this program's on average (1.0% of their mean size), and 0.04 eV at worst."], "outcome": "The top is a saddle that was converged on DFT's forces, with a negative curvature along its mode. DFT relaxations from its two sides gave the structures before and after it. Those could stop at 0.05 eV/Å, so either may be a shelf and no true minimum.", "top_above_the_reactants_eV": {"covered": {"rev-vdW-DF2": 0.24, "r²SCAN+rVV10": 0.24, "optB88-vdW": 0.26, "RPBE": 0.24, "range": "0.02 eV, 8% of their mean size (0.02 eV without RPBE)"}, "clean": {"rev-vdW-DF2": 0.37, "r²SCAN+rVV10": 0.32, "optB88-vdW": 0.38, "RPBE": 0.57}}, "top_above_the_free_molecule_eV": {"covered": {"rev-vdW-DF2": -0.77, "r²SCAN+rVV10": -0.96, "optB88-vdW": -0.83, "RPBE": -0.04, "range": "0.92 eV, 142% of their mean size (0.19 eV without RPBE)", "signs": "agree"}, "clean": {"rev-vdW-DF2": -0.63, "r²SCAN+rVV10": -0.87, "optB88-vdW": -0.65, "RPBE": 0.19}}, "top_above_the_products_eV": {"covered": {"rev-vdW-DF2": 1.23, "r²SCAN+rVV10": 1.37, "optB88-vdW": 1.25, "RPBE": 1.3, "range": "0.14 eV, 11% of their mean size (0.14 eV without RPBE)"}, "clean": {"rev-vdW-DF2": 1.2, "r²SCAN+rVV10": 1.29, "optB88-vdW": 1.21, "RPBE": 1.32}}, "reaction_energy_eV": {"covered": {"rev-vdW-DF2": -0.99, "r²SCAN+rVV10": -1.13, "optB88-vdW": -1.0, "RPBE": -1.06, "range": "0.14 eV, 13% of their mean size (0.14 eV without RPBE)", "signs": "agree"}, "clean": {"rev-vdW-DF2": -0.83, "r²SCAN+rVV10": -0.97, "optB88-vdW": -0.83, "RPBE": -0.75}}, "rise_of_the_top_from_the_clean_face_eV": {"rev-vdW-DF2": -0.14, "r²SCAN+rVV10": -0.09, "optB88-vdW": -0.18, "RPBE": -0.22, "range": "0.13 eV, 83% of their mean size (0.09 eV without RPBE)", "signs": "agree"}, "rates": {"about": "By transition-state theory, at kT/h over the highest in free energy of the top and the two sides, with no tunnelling, diffusion or count of equivalent paths. Where two fragments meet, a constant is per site, and is to be multiplied by both coverages. The adsorbate's atoms vibrate harmonically on a rigid slab, with imaginary modes and those under 50 cm⁻¹ raised to that, which understates the entropy of what is loosely bound. They leave out the layer's own vibrations and the entropy of its arrangements.", "°C": [200, 300, 400], "forward": {"rev-vdW-DF2_zero_point_change_to_the_top_eV": -0.19, "rev-vdW-DF2_prefactor_over_the_top_at_300_°C_per_s": "5.1e+12", "log10_rate_constant_per_s": {"rev-vdW-DF2": [12.0, 12.2, 12.4], "r²SCAN+rVV10": [12.1, 12.2, 12.4], "optB88-vdW": [11.9, 12.1, 12.3], "RPBE": [12.1, 12.3, 12.4], "range": [0.2, 0.2, 0.1], "range_without_RPBE": [0.2, 0.1, 0.1]}}, "backward": {"rev-vdW-DF2_zero_point_change_to_the_top_eV": -0.09, "rev-vdW-DF2_prefactor_over_the_top_at_300_°C_per_s": "1.7e+13", "log10_rate_constant_per_s": {"rev-vdW-DF2": [0.9, 3.1, 4.7], "r²SCAN+rVV10": [-0.5, 1.9, 3.7], "optB88-vdW": [0.7, 3.0, 4.6], "RPBE": [0.3, 2.6, 4.2], "range": [1.4, 1.2, 1.0], "range_without_RPBE": [1.4, 1.2, 1.0]}}, "from_the_gas": {"about": "Of an ideal gas that is trapped at every collision, and then either leaves or takes this step, on 15 sites a nm². It assumes a free way to where the path begins, which may be a ready hole in the layer, so the real chance may be orders of magnitude lower.", "collisions_per_site_and_s_at_10_Pa": [12000.0, 11000.0, 10000.0], "log10_chance_per_collision_if_the_way_in_is_free": {"rev-vdW-DF2": [0.0, 0.0, 0.0], "r²SCAN+rVV10": [0.0, 0.0, 0.0], "optB88-vdW": [0.0, 0.0, 0.0], "RPBE": [-1.7, -1.9, -2.0], "range": [1.7, 1.9, 2.0], "range_without_RPBE": [0.0, 0.0, 0.0]}}}, "in_rev-vdW-DF2": {"apart": {"HCOOH*": "O to 1 Rh", "H*": "H to 2 Rh", "HCOO*": "O to 1 Rh (×2)"}, "along_the_path": {"before": {"eV_against_the_top_on_the_structures_mesh": -0.26, "parting_O4–H5_Å": 1.03, "bonded": "O to 1 Rh"}, "top": {"eV_against_the_top_on_the_structures_mesh": 0.0, "parting_O4–H5_Å": 1.43, "bonded": "O to 1 Rh; H to 1 Rh"}, "after": {"eV_against_the_top_on_the_structures_mesh": -1.04, "parting_O4–H5_Å": 4.43, "bonded": "O to 1 Rh (×2); H to 3 Rh"}}, "at_the_top": {"bonds_to_the_slab_Å": {"O1–Rh(s)": [2.09], "H5–Rh(s)": [1.75]}, "own_bonds_Å": {"O1–C2": 1.27, "C2–H3": 1.11, "C2–O4": 1.26}, "bader_charge_e": -0.35, "bader_charges_e": {"O1": -1.1, "C2": 1.58, "H3": 0.06, "O4": -1.1, "H5": 0.23}, "work_function_eV": {"the_layer_alone": 4.05, "with_it": 4.02}, "wavenumbers_cm-1": "666i 58 73 91 268 284 360 602 633 791 970 1290 1321 1557 2887", "to_the_nearest_spectators_Å": ["O4–H(l) 2.85", "C2–H(l) 2.86", "O4–H(l) 2.95"], "structure_Å": "O1 0.00 0.00 2.02; C2 1.17 0.23 2.44; H3 1.27 0.29 3.55; O4 2.23 0.41 1.77; H5 2.02 0.33 0.35; Rh(s) -0.42 -0.13 -0.02; Rh(s) 1.76 0.28 -1.38; H(l) 2.12 3.25 1.57; H(l) 1.06 -2.62 2.52; H(l) 4.85 -0.93 2.06"}}, "notes": ["Some of the clean face's values are from a cell of another width."], "doubts": ["The barrier to getting through the layer from the gas has no estimate here, and may be what limits this step."], "run_times": ["a search for a fragment's layers with the learned potential PET-MAD (250 atoms): 10,582 s on 16 vCPUs (AMD EPYC).", "anneals by molecular dynamics, and relaxations with a learned potential, and not DFT (159 atoms): 96 s on one shared H100.", "relaxations with a learned potential, and not DFT (159 atoms): 2 s on one shared H100.", "rev-vdW-DF2 relaxation of a slab in our DFT code, 4 runs (159 atoms): 344 to 1,196 s each on 16 vCPUs (AMD EPYC).", "rev-vdW-DF2 single point on a slab in our DFT code, with a search for lower electronic states, 4 runs (159 to 164 atoms): 113 to 1,054 s each on 16 vCPUs (AMD EPYC, Intel Xeon).", "a search for a fragment's poses with the learned potential PET-MAD (125 atoms): 779 s on 16 vCPUs (AMD EPYC).", "a search for a step's saddles with the learned potential PET-MAD, 2 runs (125 to 164 atoms): 1,520 to 1,677 s each on 16 vCPUs (Intel Xeon).", "a search for a fragment's poses among spectators with the learned potential PET-MAD (164 atoms): 591 s on 16 vCPUs (Intel Xeon).", "rev-vdW-DF2 search for a saddle and its ends in our DFT code, with the learned potential PET-MAD choosing the steps (164 atoms): 3,716 s on 16 vCPUs (Intel Xeon).", "r²SCAN+rVV10 single point on a slab in our DFT code, with a search for lower electronic states, 2 runs (159 to 164 atoms): 571 to 660 s each on 16 vCPUs (Intel Xeon).", "optB88-vdW single point on a slab in our DFT code, with a search for lower electronic states, 2 runs (159 to 164 atoms): 103 to 123 s each on 16 vCPUs (AMD EPYC).", "RPBE single point on a slab in our DFT code, with a search for lower electronic states, 2 runs (159 to 164 atoms): 102 to 156 s each on 16 vCPUs (AMD EPYC, Intel Xeon).", "rev-vdW-DF2 force constants of an adsorbate by finite differences in our DFT code (164 atoms): 1,613 s on 16 vCPUs (AMD EPYC)."]}